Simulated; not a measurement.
{"formula": "Sr2NiAgAs4", "space_group": "Amm2", "property": "plasma frequency and Fermi velocity", "method": {"name": "r²SCAN", "program": "The DFT code and BoltzTraP2 26.3.1", "known_error": "In our tests on 28 metals, its plasma frequencies missed the measured ones by 13% in the median and were mostly too high, most of all in the magnets Fe and FeSn, at 1.7 and 2.6 times the measured."}, "notes": ["BoltzTraP2 interpolated the bands from 1368 irreducible k-points. The sums over the Fermi surface are at 300 K, without spin–orbit coupling. The plasma frequency is Drude's, unscreened. All electrons are taken to have one mean free path λ, which isn't calculated. Correlations that make electrons heavier are left out."], "values": {"plasma_frequency_eV": 4.46, "rms_fermi_velocity_1e5_m_per_s": 5.94, "resistivity_times_mean_free_path_1e-16_ohm_m2": 16.0, "lowest_plasma_frequency_eV": 2.11, "highest_plasma_frequency_eV": 6.09, "resistivity_times_mean_free_path_along_best_axis_1e-16_ohm_m2": 9.68, "resistivity_times_mean_free_path_along_worst_axis_1e-16_ohm_m2": 52.1}, "structure": {"cell": {"a": 4.602, "b": 4.452, "c": 17.029}, "sites": [["Sr", "2a", 0, 0, 0], ["Sr", "2b", 0.5, 0, 0.2106], ["Ni", "2a", 0, 0, 0.7907], ["Ag", "2b", 0.5, 0, 0.4311], ["As", "2a", 0, 0, 0.3494], ["As", "2a", 0, 0, 0.6484], ["As", "2b", 0.5, 0, 0.5802], ["As", "2b", 0.5, 0, 0.8455]], "relaxed_in": "r²SCAN", "starting_structure": "a calculated one from the Open Quantum Materials Database"}, "ground_state": {"method": "r²SCAN", "program": "dft", "energy_above_hull_meV_per_atom": 87, "magnetic_order": "none"}, "notes_on_the_results": {"notes": ["The plasma frequency is 6.09 eV along a, 4.25 along b and 2.11 along c, with a root mean square of 4.46. On their own k-mesh, these sums have 0.47 states per eV and atom at the Fermi level.", "The resistivity times λ is 9.68 × 10⁻¹⁶ Ω m² along a, 15.5 along b and 52.1 along c, with a harmonic mean of 16.0."]}, "run_times": {"this_property": ["r²SCAN single point with band energies (8 atoms, 280 k-points, bands at 96 k-points): 67 s on 4 vCPUs (Intel Xeon).", "r²SCAN single point with band energies, 6 runs (8 atoms, 280 k-points): from 24 s (bands at 204 k-points) to 64 s (bands at 320 k-points) on 16 vCPUs (Intel Xeon), summing to 4.9 min.", "BoltzTraP2, band interpolation and Boltzmann transport, 4 runs (8 atoms, 5 bands): from 6 s (96 irreducible k-points) to 12 s (1,368 irreducible k-points) on 4 vCPUs, summing to 32 s.", "Together these used 85 vCPU-minutes."]}}